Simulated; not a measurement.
{"formula": "Sr4Cu3Mn2O4S4", "space_group": "Ibam", "property": "magnetic ground state among collinear orders", "method": {"name": "r²SCAN", "program": "dft", "known_error": "On metals of V to Ni other than oxides and halides in our tests, it told rightly whether a magnet has a net moment or is an antiferromagnet in 82 of 96, made strong magnets' net moments 14% too large on average, and gave moments to 13 of 22 that have no magnetic order. Its competing phases and elements may have used one too. Put on one zero, their energies agreed within 0.13 meV per atom in nine of ten, but about one magnetic run in fifty ended in another state."}, "notes": ["The moments are spins alone, and a site's is that within a sphere whose radius is about 0.4 of its atom's shortest bond.", "A label such as O1 counts that element's sites, in the structure's order.", "r²SCAN can give a metal moments that are too large, or that the real one lacks, and can choose the wrong order."], "caution": "Some of these results are doubtful; see the notes after them.", "structure": {"cell": {"a": 5.643, "b": 11.289, "c": 17.221}, "sites": [["Sr", "16k", 0.2435, 0.3763, 0.0999], ["Cu", "4a", 0, 0, 0.25], ["Cu", "8g", 0, 0.2553, 0.25], ["Mn", "8j", 0.2453, 0.1259, 0], ["O", "4c", 0, 0, 0], ["O", "4d", 0.5, 0, 0], ["O", "8j", 0.007, 0.7503, 0], ["S", "16k", 0.2419, 0.1271, 0.1718]], "relaxed_in": "r²SCAN", "starting_structure": "a calculated one from the Materials Project"}, "values": {"magnetic_order": "antiferromagnetic", "kind_of_order_is_decided_in_this_method": false, "net_moment_μB_per_formula_unit": 0.0, "site_moments_μB": {"Mn": [3.62, -3.62], "O1": [0.06, -0.06], "O2": [0.05, -0.05], "O3": [0.06, -0.06]}, "list_of_orders": [{"order": "the ground state's order (spins opposed in none of the Mn–Mn pairs at 3.97 Å, none at 4.04 Å and all at 9.04 Å)", "energy_meV_per_magnetic_atom": -3.1}, {"order": "parallel spins", "energy_meV_per_magnetic_atom": 0}, {"order": "spins opposed in 2/3 of the Mn–Mn pairs at 3.97 Å, none at 4.04 Å and all at 9.04 Å", "energy_meV_per_magnetic_atom": 28}, {"order": "spins opposed in 1/3 of the Mn–Mn pairs at 3.97 Å, all at 4.04 Å and all at 9.04 Å", "energy_meV_per_magnetic_atom": 28}, {"order": "spins opposed in all of the Mn–Mn pairs at 3.97 Å, all at 4.04 Å and all at 9.04 Å", "energy_meV_per_magnetic_atom": 189}]}, "ground_state": {"method": "r²SCAN", "program": "dft", "energy_above_hull_meV_per_atom": 21}, "notes_on_the_results": {"notes": ["By their coarse meshes of k-points, the list's energies can be several meV off.", "The magnetic order is undecided, since the lowest states are too close to rank with confidence. One of them has a net moment of 9.0 μB per formula unit, and the values are for another. Spins are parallel out to 8.98 Å, and opposed in all of the Mn–Mn pairs at 9.06 Å and in all at 10.64 Å. The spins form alternating (001) layers, 8.6 Å apart. The pairs that O bridges at over 140° are Mn–O–Mn at 3.97 Å (179 to 180°) and 4.04 Å (180°), all parallel.", "This is the lowest state found from 13 collinear starts. The list's distances and energies, per Mn, are from rougher runs with fewer k-points, on the structure relaxed from parallel spins. With the full k-points, and relaxed only where that promised a gain, this state lies 3.2 meV per Mn below parallel spins. Relaxing this order promised next to no gain, so its structure is the one to which the parallel start relaxed. The list leaves out further states, from +28 up."]}}